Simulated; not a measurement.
{"formula": "CuAl5Te8", "space_group": "F-43m", "property": "orbital make-up of the electronic states", "method": {"name": "r²SCAN+rVV10, with Löwdin's projections of the states", "program": "our DFT code", "known_error": "In our tests on 61 crystals, our DFT code and VASP agreed within 0.05 eV on a centre and 1 point on a share nine times in ten, but another choice of orbitals often changes a share by 10 to 60% of itself, and typically moves a centre by 0.1 eV, or by 0.3 for an early metal's d and 0.7 for a metal's p."}, "notes": ["Our DFT code projects the states on free atoms' orbitals, made orthogonal by Löwdin's method, and our own script averages over energy, so counts and shares are approximate.", "A shell's centre is the mean energy of the middle 80% of its filled states, over all its element's atoms, and its marks are the means around their 10% and 90% points. Its count includes its share of the bonds, so a formally empty shell has one too.", "Energies are from the valence-band top, and states are counted down to −12 eV, or −17 for Al 3p, Te 5s and Te 5p. A shell may have gaps between its marks, so its centre is a mean and needn't be a level. Weight in a distant band can pull a mark far out, and the centre too.", "The shares of the highest filled and the lowest empty state are means over any states that are degenerate with them. Those within 0.3 eV can differ, since a flatter band nearby can outweigh that state.", "These states are calculated without spin–orbit coupling, which would split Te 5p.", "The remaining notes are on the crystal's structure and ground state.", "r²SCAN+rVV10 puts Cu's and Ag's filled d levels too high, so such a compound's gap is typically 0.6 to 1.1 eV too narrow, and can close.", "With spin–orbit coupling a gap in r²SCAN+rVV10 is usually too narrow, so it needn't be nearer the real one than the gap without."], "caution": "Some of these results are doubtful; see the notes after them.", "values": {"filled_shells": {"Cu 3d": {"electrons_per_atom": 9.8, "centre_eV": -1.98, "lower_mark_eV": -3.0, "upper_mark_eV": -0.8}, "Al 3p": {"electrons_per_atom": 1.9, "centre_eV": null, "lower_mark_eV": null, "upper_mark_eV": -1.6}, "Te 5s": {"electrons_per_atom": 1.7, "centre_eV": -11.22, "lower_mark_eV": -12.4, "upper_mark_eV": -7.1}, "Te 5p": {"electrons_per_atom": 4.4, "centre_eV": -2.77, "lower_mark_eV": -5.7, "upper_mark_eV": -0.7}}, "shares_within_0.3_eV_of_the_valence_band_top_percent": {"Te 5p": 74, "Cu 3d": 17, "Al 3p": 4, "Te 5s": 1, "the rest": 4}, "shares_within_0.3_eV_of_the_conduction_band_bottom_percent": {"Te 5p": 29, "Al 3p": 18, "Te 5s": 6, "Cu 3d": 4, "the rest": 43}, "shares_of_the_highest_filled_state_percent": {"Te 5p": 78, "Cu 3d": 15, "Al 3p": 3, "the rest": 3}, "shares_of_the_lowest_empty_state_percent": {"Te 5s": 22, "Te 5p": 11, "Al 3p": 6, "the rest": 61}}, "structure": {"cell": {"a": 11.46}, "sites": [["Cu", "4a", 0, 0, 0], ["Al", "4c", 0.25, 0.25, 0.25], ["Al", "16e", 0.632, 0.632, 0.632], ["Te", "16e", 0.3837, 0.3837, 0.3837], ["Te", "16e", 0.8704, 0.8704, 0.8704]], "relaxed_in": "r²SCAN+rVV10", "starting_structure": "a calculated one from the Alexandria database"}, "ground_state": {"method": "r²SCAN+rVV10", "program": "our DFT code", "energy_above_hull_meV_per_atom": 59, "magnetic_order": "none"}, "notes_on_the_results": {"notes": ["Part of Al 3p lies far down, among the s bands, which pull its lower mark down to −11.7 eV, and can pull its centre too, which comes out at −5.24 eV, so neither is given as a value.", "The rest of the states lies in shells that aren't named, such as most elements' outer s, or in no orbital, as between the atoms. At the conduction-band bottom it is so large that the named shells are a poor description. Most metals' empty p shells aren't projected on, so their neighbours' counts and shares take in part of that weight.", "The remaining notes are on the crystal's structure and ground state.", "The crystal lies 59 meV per atom above another structure of this formula, one built by analogy with a form of CuIn₅Te₈, in space group C2."]}, "run_times": {"this_property": ["Our DFT code, r²SCAN+rVV10 single point with density of states (14 atoms, 5×5×5 k-mesh, 9×9×9 k-mesh for the density of states): 21 s on 16 vCPUs (AMD EPYC)."]}}